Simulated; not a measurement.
{"formula": "LaCuSe2", "space_group": "P2_1/c", "property": "point defect", "of": {"defect": "Mn on Cu's site"}, "method": {"name": "r²SCAN supercell at one k-point, searched from several starting structures in PBEsol, corrected for its size, and set against HSE06's band edges", "program": "VASP 6.6.1, with our DFT code for the band edges and the permittivity, and pydefect 0.10.1 for the correction", "known_error": "Twenty-nine levels of Ti to Cu, nearly all in tetrahedral semiconductors, were 0.2 eV from measured ones on average, but both in gaps of over 3.5 eV were 0.8 too high; formation energies were 0.5 eV off for Schottky and Frenkel pairs, nearly all in halides, and a like calculation of neutral oxygen vacancies was 0.8 eV off."}, "notes": ["Charges from +4 to 0 were calculated, in a supercell of 48 atoms whose images lie 10.2 Å apart. There, at one mean-value k-point, away from Γ, VASP relaxed 31 defect structures with PBEsol, and then, with r²SCAN, the best at each charge that the defect held. A relaxation stops, often at its first step in the second functional, once it is predicted to gain under 4 meV more in the first or 8 meV in the second, and that gain is counted. One that runs out of steps may have up to 50 meV left. The size correction (after Kumagai and Oba) uses a static permittivity of 17 to 21 by axis.", "Only the nearest neighbours are listed, so longer bonds may be left out.", "The remaining notes are on the crystal's structure and ground state.", "r²SCAN puts Cu's and Ag's filled d levels too high, so such a compound's gap is typically 0.6 to 1.1 eV too narrow, and can close."], "caution": "Some of these results are doubtful; see the notes after them.", "values": {"host_band_gap_eV": 1.72, "stable_charges": [1, 0], "further_charges_may_be_stable": true, "transition_levels": [{"charges": "+1/0", "above_valence_band_eV": 1.42, "below_conduction_band_eV": 0.31}], "formation_energy_with_fermi_level_at_valence_band_top_eV": {"+1": 0.1, "0": 1.51}, "formation_energy_with_fermi_level_in_mid_gap_eV": 0.96, "growth_for_these_energies": {"favours_the_defect": "most", "chemical_potentials_from_elements_at_0_K_eV": {"Mn": -1.27, "Cu": 0.0}, "in_equilibrium_with": ["elemental Cu", "solid La₂Se₃ (structure by analogy)", "solid MnSe from the Materials Project"]}, "unpaired_electrons": {"+1": 5, "0": 4}, "capture_of_a_carrier": {"charge_before": 0, "captures": "hole", "zero_phonon_line_eV": 1.42, "relaxation_energy_eV": 0.2, "mean_phonon_energy_meV": 19, "huang_rhys_factor": null, "classical_barrier_to_nonradiative_capture_eV": null, "emission_peak_if_radiative_eV": 1.22, "emission_width_at_300_K_eV": 0.24}}, "structure": {"cell": {"a": 6.853, "b": 7.596, "c": 7.24, "beta": 97.26}, "sites": [["La", "4e", 0.191, 0.0503, 0.2999], ["Cu", "4e", 0.4314, 0.6571, 0.452], ["Se", "4e", 0.0901, 0.7249, 0.4985], ["Se", "4e", 0.4088, 0.1144, 0.7229]], "relaxed_in": "r²SCAN", "starting_structure": "a measured one from the Crystallography Open Database"}, "ground_state": {"method": "r²SCAN", "program": "our DFT code", "energy_above_hull_meV_per_atom": 0, "magnetic_order": "none"}, "notes_on_the_results": {"notes": ["Aligned by the mean electrostatic potential, HSE06's valence-band top lies 0.42 eV below r²SCAN's, and its conduction-band bottom 0.09 eV above r²SCAN's, whose gap is 1.21 eV with the supercell's settings. Unless it is said below, a deep level stays put while those edges move, so its depth changes by that edge's shift.", "At a charge of +1, with five unpaired electrons and 93% of the atoms' spin on one Mn, it has 4 Se at 2.46 to 2.58 Å, where Cu had 4 Se at 2.46 to 2.64 Å and 1 Cu at 2.63 Å (of which 1 Cu is now 3.46 Å away and 1 Se is now 3.74 Å away), and lies 1.2 Å off the site. At a charge of 0, with four unpaired electrons and 93% of the atoms' spin on one Mn, it has 4 Se at 2.44 to 2.59 Å, where Cu had 4 Se at 2.46 to 2.64 Å and 1 Cu at 2.63 Å (of which 1 Cu is now 3.43 Å away and 1 Se is now 3.77 Å away), and lies 1.3 Å off the site.", "At a charge of 0 the defect can capture a hole from the valence-band top, which frees 1.42 eV. The atoms then move, by 1.9 amu^½ Å in mass-weighted distance, and give 0.20 eV to phonons, so the emission peaks at 1.22 eV. Of that relaxation, 0.10 eV is the correction for the cell's size, mostly for the ions' polarisation beyond it. The motion and its forces are only those within the cell. By the forces that set off that motion, the phonons' mean energy is 19 meV. That makes the band 0.14 eV wide at half its height in the cold, and 0.24 eV at 300 K. The classical barrier to capture and the Huang–Rhys factor are too sensitive to the small forces that were left on the initial structure to be given. Any error in HSE06's gap passes into these energies. Stiff modes rule the phonons' mean energy, so a Huang–Rhys factor made from it would be a lower bound. This isn't the light of a transition within Mn's own d or f shells, which wasn't calculated. In our tests in GaN, this method's emission peaks were 0.15 to 0.9 eV too low.", "Where Mn has a partly filled d or f shell, its levels are less sure, since r²SCAN misplaces such a shell. Much of the conduction-band bottom lies on La, whose 4f levels r²SCAN misplaces, so the defect's levels are less sure than usual. No run was made at a negative charge, since the search stops where PBEsol shows no level of the defect's own for more electrons, so such a state isn't ruled out.", "With the Fermi level at the valence-band top, the formation energy is 3.98 eV at a charge of +4. By these runs that charge is never stable, and in a larger cell the defect may not keep it.", "Elemental Mn is taken as antiferromagnetic, body-centred cubic δ-Mn. That came out below α-Mn, the real form at room temperature, in the collinear magnetic orders that we calculated."]}, "run_times": {"this_property": ["Our DFT code, r²SCAN single point (16 atoms, 36 k-points): 19 s on 4 vCPUs (AMD EPYC).", "Our DFT code, HSE06 single point with band energies (16 atoms, 40 k-points, bands at 1 k-point): 4.7 min on 16 vCPUs (AMD EPYC).", "Our DFT code, r²SCAN single point with band energies (16 atoms, 60 k-points, bands at 4 k-points): 26 s on 4 vCPUs (AMD EPYC).", "Our DFT code, r²SCAN DFPT Γ-point phonons, permittivity and Born charges with their ground state (16 atoms, 60 k-points, further k-points of its own for the field's response): 4.2 min on 16 vCPUs (AMD EPYC).", "pydefect, finite-size charge corrections, 32 runs: 2 to 4 s each on 4 vCPUs, summing to 79 s.", "Its runs, timed or not, include those on the perfect crystal, and any on an element, but not those behind its hull of competing phases."]}}